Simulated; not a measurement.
{"formula": "Sc11Pt4In9", "space_group": "Cmmm", "property": "Bader charges", "method": {"name": "r²SCAN, with Bader's analysis of the density", "program": "our DFT code", "known_error": "In our tests on over 100 crystals, our DFT code's and VASP's mean charges of an element differed by 0.01 e in the median, and by about 0.3 e at most, in perchlorates, where our DFT code's match a calculation with all the electrons."}, "notes": ["Sites are numbered by element in the order of the structure's list, and are given only where an element's atoms differ by 0.05 e or more.", "A Bader charge is not an oxidation state: in a salt it's usually smaller, and in an alloy it also counts how the atoms share the space.", "Our own script averages the atoms' charges, and gives any maximum of the density on a bond between two like atoms of a non-metal or metalloid to those atoms.", "Electrons between the atoms, as in an electride, count as an atom's unless the density has a maximum there.", "The values leave out spin–orbit coupling."], "caution": "The crystal's structure or ground state is in some doubt; see the notes after the results.", "values": {"mean_charges_e": {"Sc": 1.48, "Pt": -1.97, "In": -0.93}, "charges_of_unlike_sites_e": {"Sc1": 1.35, "Sc2": 1.61, "Sc3": 1.31, "Sc4": 1.61, "Sc5": 1.47, "In1": -0.32, "In2": -1.02, "In3": -1.0}, "mean_basin_volumes_Å3": {"Sc": 12.2, "Pt": 27.1, "In": 28.9}}, "structure": {"cell": {"a": 14.065, "b": 21.09, "c": 3.392}, "sites": [["Sc", "2a", 0, 0, 0], ["Sc", "4g", 0.3098, 0, 0], ["Sc", "4i", 0, 0.1582, 0], ["Sc", "4i", 0, 0.3726, 0], ["Sc", "8p", 0.2434, 0.1713, 0], ["Pt", "8q", 0.1522, 0.3984, 0.5], ["In", "2c", 0.5, 0, 0.5], ["In", "8q", 0.1068, 0.2598, 0.5], ["In", "8q", 0.1428, 0.0726, 0.5]], "relaxed_in": "r²SCAN", "starting_structure": "a calculated one from the Alexandria database"}, "ground_state": {"method": "r²SCAN", "program": "our DFT code", "energy_above_hull_meV_per_atom": 0, "magnetic_order": "ferromagnetic", "kind_of_order_is_decided_in_this_method": false}, "notes_on_the_results": {"notes": ["The remaining notes are on the crystal's structure and ground state.", "The magnetic order is undecided, since the lowest states are too close to rank with confidence. DFT often gives a metal weak moments that the real one lacks, so this one's may not be real."]}, "run_times": {"this_property": ["Our DFT code, r²SCAN single point with Bader charges (24 atoms, 192 k-points, spin-polarised): 2.3 min on 16 vCPUs (AMD EPYC)."]}}